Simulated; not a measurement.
{"formula": "Ba2ZnF6", "space_group": "Cmce", "property": "surface energy and band edges", "of": {"face": "(1 1 0)", "termination": "F, with Ba at 0.25 Å beneath it as cut"}, "method": {"name": "r²SCAN on a slab, with HSE06 for the band edges that are marked so", "program": "dft", "known_error": "In our tests on ten faces, ionisation energies were on average 0.4 eV off in HSE06 and 0.8 in r²SCAN, and up to 1.1 and 1.7 too low (MgO), and seven faces' affinities 0.3 and 0.4 eV off on average, and up to 0.9 and 1.2; the surface energy is untested."}, "notes": ["The band edges are the crystal's own, and leave out the face's states in the gap.", "The cut breaks 16.1 Ba–F (2.60 to 2.94 Å) and 4.0 Zn–F (2.09 Å) bonds per nm², for the two new faces together.", "The slab is bare and stoichiometric. A learned potential (PET-OMat) chose its cut and starting positions, from which r²SCAN relaxed it, with its middle held. A reconstruction may have been missed.", "The remaining notes are on the crystal's structure and ground state.", "The gap of a halide in r²SCAN is typically 25 to 35% too narrow, by our tests."], "caution": "Some of these results are doubtful; see the notes after them.", "values": {"surface_energy_J_per_m2": 0.59, "ionisation_energy_eV": 6.49, "electron_affinity_eV": 0.71, "ionisation_energy_hse06_eV": 7.77, "electron_affinity_hse06_eV": 0.36, "gap_at_face_eV": 5.55, "empty_surface_states_below_conduction_bottom_eV": 0.22, "tensile_surface_stress_averaged_over_directions_N_per_m": 0.1, "outer_atoms_move_out_from_slab_middle_A": {"F": -0.28}}, "structure": {"cell": {"a": 16.207, "b": 5.787, "c": 5.787}, "sites": [["Ba", "8d", 0.3491, 0, 0], ["Zn", "4a", 0, 0, 0], ["F", "8d", 0.1192, 0, 0], ["F", "8e", 0.25, 0.2483, 0.25], ["F", "8f", 0, 0.1968, 0.6968]], "relaxed_in": "r²SCAN", "starting_structure": "a guess, made by putting other elements into another crystal's structure, and relaxing or resizing it with learned potentials", "slab": {"atoms": 54, "thickness_A": 16.3, "surface_cell": {"a": 5.79, "b": 8.6, "gamma": 90.0}}}, "ground_state": {"method": "r²SCAN", "program": "dft", "energy_above_hull_meV_per_atom": 0, "magnetic_order": "none"}, "notes_on_the_results": {"notes": ["The lowest of the face's empty states lies only 0.93 eV under the vacuum level, and so may reach well outside the face."]}, "run_times": {"this_property": ["The learned potential PET-OMat, first guess at the structure, which DFT may not use (18 atoms): 7 s on 4 vCPUs (AMD EPYC).", "The learned potential PET-OMat, screening and relaxations of candidate slabs, 3 runs (at most 128 atoms): from 64 s (1 face) to 9.7 min (14 faces) on 16 vCPUs (AMD EPYC), summing to 12 min.", "r²SCAN relaxation in a fixed cell, 6 runs (cell with vacuum): from 21 s (36 atoms, 6 k-points, 7 steps) to 71 s (108 atoms, 4 k-points, 7 steps) on 16 vCPUs (AMD EPYC), summing to 3.6 min.", "r²SCAN single point, 7 runs (cell with vacuum): from 20 s (72 atoms, 4 k-points) to 45 s (108 atoms, 6 k-points) on 16 vCPUs (AMD EPYC), summing to 3.2 min.", "r²SCAN single point, 5 runs: from 13 s (18 atoms, 60 k-points) to 36 s (36 atoms, 6 k-points, cell with vacuum) on 4 vCPUs (AMD EPYC), summing to 1.8 min.", "r²SCAN single point with band energies, 3 runs (cell with vacuum): from 61 s (54 atoms, 12 k-points, bands at 22 k-points) to 2.3 min (108 atoms, 6 k-points, bands at 17 k-points) on 16 vCPUs (AMD EPYC), summing to 4.3 min.", "r²SCAN single point with band energies, 2 runs (18 atoms, bands at 1 k-point): 9 s (24 k-points) and 9 s (36 k-points) on 4 vCPUs (AMD EPYC).", "HSE06 single point, 4 runs: from 12 s (18 atoms, 24 k-points) to 1.8 min (72 atoms, 4 k-points, cell with vacuum) on 16 vCPUs (AMD EPYC), summing to 3.8 min.", "Together these used 7.3 vCPU-hours.", "These runs were for 3 cuts of its faces together."]}}